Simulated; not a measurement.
{"formula": "Fe11Si5", "space_group": "Pm-3m", "property": "Bader charges", "method": {"name": "r²SCAN, with Bader's analysis of the density", "program": "our DFT code", "known_error": "In our tests on over 100 crystals, our DFT code's and VASP's mean charges of an element differed by 0.01 e in the median, and by about 0.3 e at most, in perchlorates, where our DFT code's match a calculation with all the electrons."}, "notes": ["Sites are numbered by element in the order of the structure's list, and are given only where an element's atoms differ by 0.05 e or more.", "A Bader charge is not an oxidation state: in a salt it's usually smaller, and in an alloy it also counts how the atoms share the space.", "Our own script averages the atoms' charges, and gives any maximum of the density on a bond between two like atoms of a non-metal or metalloid to those atoms.", "Electrons between the atoms, as in an electride, count as an atom's unless the density has a maximum there.", "The remaining notes are on the crystal's structure and ground state.", "r²SCAN puts the magnetic metals Cr, Fe and Co too low in energy beside many of their compounds, so one that has been made can seem unstable, most of all where that element is among its competing phases.", "r²SCAN can give a metal moments that are too large, or that the real one lacks, and can choose the wrong order."], "caution": "The crystal's structure or ground state is in some doubt; see the notes after the results.", "values": {"mean_charges_e": {"Fe": -0.09, "Si": 0.19}, "charges_of_unlike_sites_e": {"Fe1": 0.37, "Fe2": -0.26, "Si1": 0.42, "Si2": -0.01, "Si3": 0.18}, "mean_basin_volumes_Å3": {"Fe": 10.4, "Si": 11.0}}, "structure": {"cell": {"a": 5.536}, "sites": [["Fe", "3c", 0, 0.5, 0.5], ["Fe", "8g", 0.2471, 0.2471, 0.2471], ["Si", "1a", 0, 0, 0], ["Si", "1b", 0.5, 0.5, 0.5], ["Si", "3d", 0.5, 0, 0]], "relaxed_in": "r²SCAN", "starting_structure": "a calculated one from the Materials Project"}, "ground_state": {"method": "r²SCAN", "program": "our DFT code", "energy_above_hull_meV_per_atom": 64, "magnetic_order": "ferromagnetic", "kind_of_order_is_decided_in_this_method": false}, "notes_on_the_results": {"notes": ["The remaining notes are on the crystal's structure and ground state.", "The magnetic order is undecided, since the lowest states are too close to rank with confidence."]}, "run_times": {"this_property": ["Our DFT code, r²SCAN single point with Bader charges (16 atoms, 686 k-points, spin-polarised): 70 s on 16 vCPUs (Intel Xeon)."]}}